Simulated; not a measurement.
{"material": "amorphous Si₀.₆Zn₀.₄O₁.₆ on monolayer WSe₂", "family": "amorphous insulators on monolayer channels", "design": {"channel": "WSe2", "host": "Si", "guest": "Zn", "share": 0.4, "nitrogen": 0}, "what": "one cell of amorphous Si₀.₆Zn₀.₄O₁.₆", "formula": "Zn19O75Si28", "method": "Quenched from the melt with the learned potential PET-MAD, which also gave the vibrations, and relaxed with its cell in r²SCAN (our DFT code). The gap with vibrations is from one snapshot, so its difference from the gap at rest is noisy. A gap is at Γ. It passes over one filled level for every 20 anions, and up to as many empty ones that are spread over fewer than ten atoms. The optical permittivity is from r²SCAN in VASP.", "check_against_measurements": {"summary": "This method failed its check, against 20 barriers for holes by photoemission on MoS₂ and WS₂ of one or more layers. A change of insulator was 1.31 eV off (root mean square), where 0.5 was allowed and predicting no change gives 1.28. The values were 1.0 eV off, and the worst, one each of TiO₂ and ZnO, 2.5 eV. Three changes of channel on silica were 0.95 eV off, against 0.57. Six conduction edges by internal photoemission were from 0.4 eV too low to 1.4 eV too high. These figures are from before hydrogen was tethered to the anions in the melt. The channel's gap, which the barrier for electrons subtracts, is unchecked, as are the density, the permittivity and the bonds.", "properties": {}}, "caveats": ["By our own rule, a cell is partly crystallised if its cations' strongest Bragg peak is over half a perfect crystal's. Glassy ones have 0.15 to 0.4 of it, and some lie between.", "The hybrid's gaps of these glasses can miss those of real films by about 2 eV either way. Silica's is 9.9 eV against a measured 8.9 (Afanas'ev and Stesmans, 2000)."], "quench_ps": 14.7, "partly_crystallised": false, "density_g_cm3": 2.89, "optical_permittivity_zz": 2.36, "gap_ev": {"r2scan": 3.486, "hse06": 4.752, "dielectric_dependent_pbe0": 7.268, "dielectric_dependent_pbe0_with_vibrations": 7.044}, "cations": {"Si": {"anions_around": 4.0, "median_bond_angstrom": 1.623}, "Zn": {"anions_around": 3.737, "median_bond_angstrom": 1.952}}, "largest_force_left_ev_angstrom": 0.055, "structure_from_learned_potential": {"lattice_angstrom": [[12.321, 0.0, 0.0], [0.0, 12.321, 0.0], [0.0, 0.0, 12.321]], "sites_fractional": [["Si", 0.4166, 0.6723, 0.0917], ["Si", 0.9183, 0.4672, 0.1033], ["O", 0.9641, 0.0012, 0.6074], ["Si", 0.5757, 0.2047, 0.4149], ["O", 0.9841, 0.2521, 0.2539], ["O", 0.6664, 0.2535, 0.7771], ["O", 0.111, 0.7763, 0.4756], ["Zn", 0.1881, 0.7385, 0.8239], ["Zn", 0.0899, 0.9395, 0.733], ["O", 0.0109, 0.138, 0.0675], ["Zn", 0.3153, 0.3712, 0.6824], ["O", 0.8604, 0.2121, 0.8629], ["Si", 0.2286, 0.8171, 0.4382], ["O", 0.2572, 0.4055, 0.818], ["O", 0.8361, 0.0137, 0.0693], ["O", 0.6178, 0.3276, 0.4061], ["Si", 0.0934, 0.4481, 0.5228], ["Zn", 0.9304, 0.737, 0.7182], ["O", 0.9105, 0.6074, 0.7895], ["Zn", 0.4677, 0.1004, 0.0999], ["O", 0.8352, 0.8663, 0.6975], ["O", 0.2068, 0.3975, 0.5591], ["O", 0.0636, 0.1789, 0.4272], ["O", 0.2778, 0.7503, 0.337], ["Zn", 0.3376, 0.4143, 0.4582], ["Zn", 0.2838, 0.5146, 0.9434], ["O", 0.043, 0.3931, 0.8471], ["O", 0.7089, 0.6526, 0.1723], ["Si", 0.6643, 0.7186, 0.0677], ["O", 0.8688, 0.2569, 0.4422], ["O", 0.217, 0.9116, 0.1927], ["Si", 0.187, 0.9974, 0.2858], ["Si", 0.0306, 0.2513, 0.1266], ["O", 0.3001, 0.2993, 0.3575], ["O", 0.0619, 0.0224, 0.273], ["Si", 0.0731, 0.5387, 0.2972], ["O", 0.3523, 0.1941, 0.0894], ["O", 0.4146, 0.5849, 0.997], ["Si", 0.155, 0.327, 0.848], ["Zn", 0.8947, 0.3647, 0.8904], ["O", 0.5892, 0.5149, 0.5107], ["O", 0.2911, 0.0745, 0.8356], ["O", 0.4761, 0.1802, 0.3271], ["Si", 0.4196, 0.1246, 0.5803], ["O", 0.7201, 0.9706, 0.2423], ["Si", 0.6912, 0.5217, 0.1992], ["O", 0.3987, 0.622, 0.2135], ["Zn", 0.794, 0.5843, 0.8872], ["O", 0.9873, 0.3871, 0.5663], ["O", 0.784, 0.076, 0.7188], ["O", 0.0772, 0.7909, 0.7333], ["O", 0.008, 0.6315, 0.3621], ["O", 0.8713, 0.0864, 0.3244], ["Si", 0.3049, 0.892, 0.0991], ["O", 0.3363, 0.1227, 0.4769], ["Si", 0.7164, 0.9744, 0.1113], ["O", 0.6116, 0.0414, 0.0685], ["O", 0.155, 0.2287, 0.757], ["O", 0.7659, 0.9375, 0.4472], ["Si", 0.2659, 0.2857, 0.0645], ["Si", 0.8823, 0.988, 0.7137], ["Si", 0.3276, 0.9538, 0.8781], ["O", 0.7792, 0.4269, 0.5147], ["Si", 0.3058, 0.626, 0.3041], ["O", 0.173, 0.6126, 0.9007], ["Zn", 0.8481, 0.8562, 0.5367], ["Si", 0.5217, 0.4936, 0.6229], ["O", 0.1583, 0.284, 0.1579], ["O", 0.531, 0.741, 0.0846], ["O", 0.1844, 0.0454, 0.6543], ["O", 0.9592, 0.3435, 0.0652], ["O", 0.5418, 0.3702, 0.909], ["O", 0.1946, 0.5704, 0.2606], ["O", 0.3149, 0.798, 0.5369], ["O", 0.0081, 0.5009, 0.1934], ["O", 0.3435, 0.567, 0.4166], ["O", 0.8411, 0.2711, 0.6559], ["O", 0.4299, 0.4026, 0.5862], ["O", 0.2123, 0.943, 0.4055], ["O", 0.0894, 0.4351, 0.3845], ["O", 0.4414, 0.0089, 0.6294], ["Si", 0.7538, 0.0248, 0.3567], ["O", 0.2814, 0.8655, 0.7878], ["Zn", 0.3471, 0.8973, 0.6513], ["Zn", 0.147, 0.2886, 0.326], ["Zn", 0.0318, 0.5596, 0.8709], ["O", 0.4181, 0.9503, 0.1283], ["O", 0.7535, 0.428, 0.8649], ["Zn", 0.5288, 0.8992, 0.0184], ["Zn", 0.0789, 0.0825, 0.5436], ["O", 0.0853, 0.5767, 0.5489], ["O", 0.5275, 0.1858, 0.5367], ["O", 0.9187, 0.7196, 0.5445], ["O", 0.5824, 0.4754, 0.1516], ["O", 0.32, 0.4034, 0.0547], ["O", 0.6964, 0.8499, 0.067], ["O", 0.345, 0.1982, 0.6688], ["O", 0.6703, 0.1209, 0.3873], ["O", 0.8001, 0.4583, 0.1551], ["Si", 0.7844, 0.203, 0.7546], ["Si", 0.6724, 0.4443, 0.4385], ["O", 0.5987, 0.4481, 0.717], ["O", 0.454, 0.9417, 0.8942], ["Zn", 0.4915, 0.4412, 0.0333], ["O", 0.4584, 0.6037, 0.6544], ["Si", 0.8674, 0.337, 0.5474], ["O", 0.7014, 0.5105, 0.3311], ["Si", 0.0255, 0.6775, 0.4858], ["Si", 0.3471, 0.1755, 0.3575], ["Zn", 0.9183, 0.0898, 0.9438], ["Si", 0.6371, 0.3768, 0.8237], ["O", 0.6884, 0.6664, 0.9546], ["O", 0.9222, 0.5343, 0.9935], ["O", 0.9626, 0.0013, 0.8197], ["O", 0.1828, 0.2658, 0.9615], ["O", 0.2663, 0.1045, 0.2816], ["Si", 0.2439, 0.1357, 0.7318], ["Zn", 0.38, 0.6567, 0.5417], ["O", 0.322, 0.7629, 0.0794], ["Zn", 0.9514, 0.0271, 0.1724], ["Si", 0.9465, 0.1877, 0.3644], ["O", 0.2528, 0.9358, 0.9859]]}, "structure_after_r2scan": {"lattice_angstrom": [[12.062, 0.096, -0.051], [0.096, 12.444, -0.023], [-0.051, -0.023, 12.36]], "sites_fractional": [["Si", 0.4186, 0.674, 0.0913], ["Si", 0.9201, 0.4659, 0.1041], ["O", 0.9571, 0.0023, 0.5988], ["Si", 0.5824, 0.2035, 0.4337], ["O", 0.9878, 0.2567, 0.2506], ["O", 0.6682, 0.2599, 0.7734], ["O", 0.1055, 0.7768, 0.4647], ["Zn", 0.1722, 0.7301, 0.8105], ["Zn", 0.0918, 0.9333, 0.7303], ["O", 0.0115, 0.1392, 0.064], ["Zn", 0.3178, 0.3679, 0.683], ["O", 0.8639, 0.2091, 0.859], ["Si", 0.2276, 0.8178, 0.4388], ["O", 0.2577, 0.4052, 0.8169], ["O", 0.8391, 0.0099, 0.0672], ["O", 0.6192, 0.3266, 0.4243], ["Si", 0.0976, 0.4519, 0.5211], ["Zn", 0.9173, 0.7342, 0.7088], ["O", 0.9037, 0.6111, 0.7898], ["Zn", 0.471, 0.0927, 0.0815], ["O", 0.8268, 0.8697, 0.6866], ["O", 0.2138, 0.4019, 0.558], ["O", 0.0677, 0.1825, 0.4264], ["O", 0.2866, 0.7513, 0.3422], ["Zn", 0.3459, 0.4136, 0.4574], ["Zn", 0.2861, 0.5156, 0.9409], ["O", 0.0402, 0.3967, 0.8488], ["O", 0.7015, 0.6401, 0.1785], ["Si", 0.6718, 0.7202, 0.08], ["O", 0.8725, 0.2686, 0.4369], ["O", 0.2204, 0.9096, 0.1983], ["Si", 0.1934, 0.9994, 0.2884], ["Si", 0.0335, 0.2508, 0.1234], ["O", 0.3064, 0.2983, 0.3574], ["O", 0.068, 0.0332, 0.2705], ["Si", 0.0753, 0.5396, 0.2965], ["O", 0.3614, 0.1955, 0.0825], ["O", 0.418, 0.5845, 0.9994], ["Si", 0.154, 0.329, 0.8465], ["Zn", 0.8942, 0.3583, 0.8947], ["O", 0.5878, 0.5192, 0.5169], ["O", 0.2784, 0.0736, 0.84], ["O", 0.4864, 0.1766, 0.342], ["Si", 0.4187, 0.1232, 0.5886], ["O", 0.7009, 0.0136, 0.2335], ["Si", 0.6891, 0.5114, 0.2051], ["O", 0.4047, 0.6264, 0.2135], ["Zn", 0.7905, 0.5834, 0.8916], ["O", 0.9934, 0.3899, 0.5681], ["O", 0.7791, 0.0783, 0.715], ["O", 0.068, 0.7866, 0.7153], ["O", 0.0017, 0.6289, 0.3584], ["O", 0.8733, 0.0955, 0.3208], ["Si", 0.3013, 0.8911, 0.0981], ["O", 0.3349, 0.1283, 0.484], ["Si", 0.7173, 0.9727, 0.11], ["O", 0.6117, 0.0206, 0.0417], ["O", 0.1484, 0.232, 0.7559], ["O", 0.781, 0.9245, 0.4115], ["Si", 0.2697, 0.2853, 0.0608], ["Si", 0.878, 0.9882, 0.7064], ["Si", 0.3108, 0.9513, 0.878], ["O", 0.7816, 0.4318, 0.5248], ["Si", 0.3119, 0.6282, 0.3056], ["O", 0.1718, 0.6129, 0.8975], ["Zn", 0.8451, 0.861, 0.5281], ["Si", 0.5197, 0.495, 0.6281], ["O", 0.1641, 0.2806, 0.155], ["O", 0.5337, 0.7449, 0.0828], ["O", 0.1796, 0.0477, 0.6538], ["O", 0.9608, 0.3439, 0.0616], ["O", 0.5385, 0.3688, 0.9103], ["O", 0.197, 0.5769, 0.2619], ["O", 0.3085, 0.797, 0.5435], ["O", 0.0152, 0.4958, 0.1916], ["O", 0.3501, 0.5653, 0.4156], ["O", 0.847, 0.2669, 0.6516], ["O", 0.4357, 0.3986, 0.5893], ["O", 0.2135, 0.9437, 0.4082], ["O", 0.0943, 0.4375, 0.3837], ["O", 0.4391, 0.0061, 0.6326], ["Si", 0.7563, 0.0329, 0.3513], ["O", 0.2575, 0.8709, 0.7847], ["Zn", 0.3417, 0.8986, 0.655], ["Zn", 0.1512, 0.2906, 0.3242], ["Zn", 0.0266, 0.56, 0.8722], ["O", 0.417, 0.9502, 0.1193], ["O", 0.7527, 0.4284, 0.8738], ["Zn", 0.5225, 0.8891, 0.007], ["Zn", 0.0744, 0.0831, 0.5402], ["O", 0.0871, 0.5801, 0.544], ["O", 0.53, 0.1837, 0.5527], ["O", 0.9111, 0.7191, 0.538], ["O", 0.5809, 0.4596, 0.1582], ["O", 0.3201, 0.4037, 0.0536], ["O", 0.7147, 0.8421, 0.1052], ["O", 0.3439, 0.1955, 0.678], ["O", 0.6831, 0.1204, 0.4169], ["O", 0.8028, 0.4526, 0.1605], ["Si", 0.7863, 0.2037, 0.7501], ["Si", 0.6722, 0.4446, 0.4479], ["O", 0.6, 0.4559, 0.7242], ["O", 0.4395, 0.928, 0.8855], ["Zn", 0.4893, 0.4352, 0.0381], ["O", 0.4472, 0.6001, 0.6596], ["Si", 0.8724, 0.3393, 0.548], ["O", 0.6995, 0.5021, 0.3365], ["Si", 0.0213, 0.6784, 0.4805], ["Si", 0.3538, 0.1746, 0.3638], ["Zn", 0.9191, 0.0847, 0.9399], ["Si", 0.6361, 0.3788, 0.8266], ["O", 0.7009, 0.6822, 0.9626], ["O", 0.9206, 0.5376, 0.9986], ["O", 0.9609, 0.9973, 0.8127], ["O", 0.1839, 0.2669, 0.9586], ["O", 0.2788, 0.1006, 0.2847], ["Si", 0.2368, 0.1359, 0.734], ["Zn", 0.3742, 0.6555, 0.5428], ["O", 0.3205, 0.7634, 0.0769], ["Zn", 0.9552, 0.0302, 0.1699], ["Si", 0.9494, 0.1944, 0.361], ["O", 0.2403, 0.9348, 0.9883]]}, "run_times": ["r²SCAN and HSE06 on the channel in our DFT code, 2 runs (3 to 12 atoms): 24 to 45 s each on 16 vCPUs (AMD EPYC, Intel Xeon).", "melt, quench and vibrations of the glass with PET-MAD, 6 runs (122 atoms): 2,697 to 2,878 s each on 4 vCPUs (AMD EPYC).", "r²SCAN relaxation of the glass in our DFT code, 6 runs (122 atoms): 126 to 571 s each on 16 vCPUs (AMD EPYC).", "levels of the glass in our DFT code, once with HSE06 and twice with dielectric-dependent PBE0, 6 runs (122 atoms): 327 to 567 s each on 16 vCPUs (AMD EPYC, Intel Xeon).", "melt and quench of the film with PET-MAD, 16 runs (155 atoms): 1,751 to 3,048 s each on 4 vCPUs (AMD EPYC).", "relaxation of the sheet on the film with PET-MAD and D3, 16 runs (191 atoms): 225 to 1,065 s each on 4 vCPUs (AMD EPYC).", "r²SCAN+rVV10 relaxation of the stack in our DFT code, 16 runs (191 atoms): 89 to 260 s each on 16 vCPUs (AMD EPYC, Intel Xeon)."]}